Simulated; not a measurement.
{"formula": "BaLu2S4", "space_group": "Pnma", "property": "Bader charges", "method": {"name": "r²SCAN, with Bader's analysis of the density", "program": "our DFT code", "known_error": "In our tests on over 100 crystals, our DFT code's and VASP's mean charges of an element differed by 0.01 e in the median, and by about 0.3 e at most, in perchlorates, where our DFT code's match a calculation with all the electrons."}, "notes": ["A Bader charge is not an oxidation state: in a salt it's usually smaller, and in an alloy it also counts how the atoms share the space.", "Our own script averages the atoms' charges, and gives any maximum of the density on a bond between two like atoms of a non-metal or metalloid to those atoms.", "The remaining notes are on the crystal's structure and ground state.", "The gap in r²SCAN is typically 20 to 30% too narrow, by our tests."], "structure": {"cell": {"a": 12.17, "b": 3.959, "c": 14.304}, "sites": [["Ba", "4c", 0.241, 0.25, 0.1631], ["Lu", "4c", 0.064, 0.25, 0.3914], ["Lu", "4c", 0.0794, 0.25, 0.8994], ["S", "4c", 0.0819, 0.25, 0.5756], ["S", "4c", 0.2941, 0.25, 0.8426], ["S", "4c", 0.3787, 0.25, 0.5235], ["S", "4c", 0.4757, 0.25, 0.2833]], "relaxed_in": "r²SCAN", "starting_structure": "a measured one from the Crystallography Open Database"}, "values": {"mean_charges_e": {"Ba": 1.48, "Lu": 2.01, "S": -1.37}, "mean_basin_volumes_Å3": {"Ba": 25.4, "Lu": 14.0, "S": 29.7}}, "ground_state": {"method": "r²SCAN", "program": "our DFT code", "energy_above_hull_meV_per_atom": 0, "magnetic_order": "none"}, "run_times": {"this_property": ["Our DFT code, r²SCAN single point with Bader charges (28 atoms, 56 k-points): 26 s on 16 vCPUs (AMD EPYC)."]}}